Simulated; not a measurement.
{"formula": "CsKAuH3", "space_group": "P6_3/mmc", "property": "spin–orbit splittings at the band edges", "method": {"name": "r²SCAN with spin–orbit coupling", "program": "dft", "known_error": "In our tests on 11 semiconductors with no atom heavier than tellurium, r²SCAN's split-off energies were typically 5% under the measured ones (in Carrier and Wei, arXiv:cond-mat/0403409), while its gaps are usually too narrow, and its spin splittings have had only one test against measurement (Sakano et al., arXiv:1205.3005)."}, "notes": ["The bands, and so the gap, were made self-consistent with spin–orbit coupling, with no atom moved.", "The crystal has an inversion, which with time reversal keeps every level twofold, so no band's spins are split.", "Coordinates of k are in the reciprocal axes of the conventional cell.", "The remaining notes are on the crystal's structure and ground state.", "The gap in r²SCAN is typically 20 to 30% too narrow, by our tests."], "values": {"r²SCAN_gap_without_the_coupling_eV": 2.59, "r²SCAN_gap_with_the_coupling_eV": 2.55, "valence_top_at": "K", "conduction_bottom_at": "near k = (0, 0, 0.38)", "valence_spin_splitting_meV": 0, "valence_spin_splitting_coefficient_α_eV_Å": 0, "conduction_spin_splitting_meV": 0, "conduction_spin_splitting_coefficient_α_eV_Å": 0}, "structure": {"cell": {"a": 6.621, "c": 7.14}, "sites": [["Cs", "2c", "1/3", "2/3", 0.25], ["K", "2a", 0, 0, 0], ["Au", "2d", "1/3", "2/3", 0.75], ["H", "6h", 0.8174, 0.6348, 0.25]], "relaxed_in": "r²SCAN", "starting_structure": "a calculated one from the Alexandria database"}, "ground_state": {"method": "r²SCAN", "program": "dft", "energy_above_hull_meV_per_atom": 45, "magnetic_order": "none"}, "notes_on_the_results": {"notes": ["Without the coupling, neither edge is a threefold level that lies clear of the other bands, so no split-off energy is given."]}, "run_times": {"this_property": ["r²SCAN+SOC single point with band energies (12 atoms, 4×4×4 k-mesh, with a search for the band edges over many further k-points): 5 s on 16 vCPUs (AMD EPYC)."]}}